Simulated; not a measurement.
{"formula": "Ag2VO2(PO4)", "space_group": "C2/m", "property": "elastic stiffness", "method": {"name": "r²SCAN, from the stresses under small strains with the atoms relaxed, at 0 K", "program": "dft", "known_error": "In our tests of r²SCAN on semiconductors and insulators without moments, the bulk modulus was typically 6% from the measured one (167 crystals), and the shear modulus 4%, mostly too high (57)."}, "notes": ["The remaining notes are on the crystal's structure and ground state.", "r²SCAN puts Cu's and Ag's filled d levels too high, so such a compound's gap is typically 0.8 to 1.5 eV too narrow, and can close."], "caution": "Some of these results are doubtful; see the notes after them.", "values": {"bulk_modulus_GPa": null, "shear_modulus_GPa": null, "young_modulus_GPa": null, "poisson_ratio": null, "elastically_stable": null, "elastic_constants_GPa": null, "density_g_per_cm3": 5.36}, "structure": {"cell": {"a": 12.331, "b": 6.251, "c": 6.332, "beta": 90.43}, "sites": [["Ag", "8j", 0.1184, 0.2443, 0.1167], ["V", "4i", 0.3838, 0, 0.4111], ["P", "4i", 0.1523, 0, 0.6488], ["O", "4i", 0.0945, 0, 0.8614], ["O", "4i", 0.2769, 0, 0.678], ["O", "4i", 0.2979, 0, 0.2153], ["O", "4i", 0.4934, 0, 0.7062], ["O", "8j", 0.1186, 0.1983, 0.519]], "relaxed_in": "r²SCAN", "starting_structure": "a measured one from the Crystallography Open Database"}, "ground_state": {"method": "r²SCAN", "program": "dft", "energy_above_hull_meV_per_atom": 0, "magnetic_order": "none"}, "notes_on_the_results": {"notes": ["A strain of about 1% moves atoms by up to 0.21 Å, too far for the stresses to be taken as linear in it, so there are no reliable elastic constants. The crystal is very soft along that motion, or unstable. Atoms of the site Ag move furthest, one of them roughly along a, under the strain ε₅ = +1.5%, ε₆ = −1.5% (x along a and y in the plane of a and b).", "A linear fit to the stresses all the same gives, in GPa, C₁₁ = 108, C₁₂ = 42.4, C₁₃ = 40.3, C₂₂ = 215, C₂₃ = 62.5, C₃₃ = 128, C₄₄ = 12.7, C₅₅ = 13.2, C₆₆ = 0.7, C₁₅ = −11.9, C₂₅ = −1.3, C₃₅ = −4.1, C₄₆ = 12.7 (atoms relaxed under strains of about 1%, x along a and y in the plane of a and b). By those the crystal would be mechanically unstable. These numbers may be far off, and don't count as results."]}, "run_times": {"this_property": ["r²SCAN relaxation in a fixed cell for the elastic constants, 8 runs (20 atoms, 90 k-points): from 16 s (6 steps) to 45 s (10 steps) on 16 vCPUs, summing to 3.9 min."]}}